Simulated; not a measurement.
{"formula": "Na2Ga2GeO6", "space_group": "C2/m", "property": "point defect", "of": {"defect": "Al on Ge's site"}, "method": {"name": "r²SCAN supercell at one k-point, searched from several starting structures in PBEsol, relaxed in VASP, given its energies by single points in our DFT code, corrected for its size, and set against HSE06's band edges", "program": "VASP 6.6.1 for the supercells' structures, with our DFT code for their energies, our DFT code for the band edges and the permittivity, and pydefect 0.10.1 for the correction", "known_error": "Twenty-four acceptors' levels were 0.26 eV from measured ones on average, and mostly too deep, and localised holes were up to 0.8 eV too deep; formation energies were 0.5 eV off for Schottky and Frenkel pairs, nearly all in halides, and a like calculation of neutral oxygen vacancies was 0.8 eV off. All those tests but the oxygen vacancies' had VASP's energies for the supercells, and not our DFT code's. The cells weren't relaxed again in our DFT code, which would usually change the energies only slightly. A capture's relaxation and emission peak are more sensitive to that."}, "notes": ["Charges from +1 to −1 were calculated, in a supercell of 88 atoms whose images lie 10.1 Å apart. There, at one mean-value k-point, away from Γ, VASP relaxed eleven defect structures with PBEsol, and then, with r²SCAN, the best at each charge that the defect held. A relaxation stops, often at its first step in the second functional, once it is predicted to gain under 4 meV more in the first or 8 meV in the second, and that gain is counted. One that runs out of steps may have up to 50 meV left. The size correction (after Kumagai and Oba) uses a static permittivity of 5.2 to 11.1 by axis.", "The remaining notes are on the crystal's structure and ground state.", "The gap in r²SCAN is typically 20 to 30% too narrow, by our tests."], "caution": "Some of these results are doubtful; see the notes after them.", "values": {"host_band_gap_eV": 5.15, "stable_charges": [0, -1], "further_charges_may_be_stable": true, "transition_levels": [{"charges": "0/-1", "above_valence_band_eV": 1.65, "below_conduction_band_eV": 3.51, "kind": "hole localised at the defect"}], "formation_energy_with_fermi_level_at_valence_band_top_eV": {"+1": null, "0": 1.57, "-1": 3.22}, "formation_energy_with_fermi_level_in_mid_gap_eV": 0.64, "growth_for_these_energies": {"favours_the_defect": "most", "chemical_potentials_from_elements_at_0_K_eV": {"Al": -6.69, "Ge": -3.5}, "in_equilibrium_with": ["the phases into which the crystal would decompose, in its place", "O₂ gas at 1000 K and 1 bar", "solid NaGaO₂ from the Materials Project", "solid NaGaGeO₄ (structure by analogy)", "solid Ga₂O₃ from the Materials Project", "solid NaAlGeO₄ from the Materials Project"]}, "unpaired_electrons": {"0": 1, "-1": 0}, "capture_of_a_carrier": {"charge_before": 0, "captures": "electron", "zero_phonon_line_eV": 3.5, "relaxation_energy_eV": 1.36, "mean_phonon_energy_meV": 63, "huang_rhys_factor": 21.6, "classical_barrier_to_nonradiative_capture_eV": 0.84, "emission_peak_if_radiative_eV": 2.14, "emission_width_at_300_K_eV": 0.75}}, "structure": {"cell": {"a": 5.074, "b": 8.725, "c": 5.719, "beta": 107.57}, "sites": [["Na", "4g", 0, 0.1696, 0], ["Ga", "4h", 0, 0.3344, 0.5], ["Ge", "2c", 0, 0, 0.5], ["O", "4i", 0.254, 0, 0.3145], ["O", "8j", 0.222, 0.1626, 0.6887]], "relaxed_in": "r²SCAN", "starting_structure": "a calculated one from the Alexandria database"}, "ground_state": {"method": "r²SCAN", "program": "our DFT code", "energy_above_hull_meV_per_atom": 12, "magnetic_order": "none"}, "notes_on_the_results": {"notes": ["Aligned by the mean electrostatic potential, HSE06's valence-band top lies 0.80 eV below r²SCAN's, and its conduction-band bottom 0.28 eV above r²SCAN's, whose gap is 4.07 eV with the supercell's settings. Unless it is said below, a deep level stays put while those edges move, so its depth changes by that edge's shift.", "The formation energies and levels are from single points in our DFT code with r²SCAN, at the same k-point, on the structures that VASP relaxed: the perfect cell's and the defect's at charges of +1, 0 and −1, and also as the trapped hole distorts it. The elements' energies are our DFT code's too, as the chemical potentials are. The structures, the spins, the orbitals that decide which states count and the relaxation that follows a capture are VASP's. So are r²SCAN's own gap and band edges above, and the energy by which the perfect crystal traps a carrier, which therefore compares only roughly with the energies here.", "At the level (0/−1) the hole is localised on a pair of O that were 2.63 Å apart. Its energy is taken from the orbital that it empties, in the distorted cell with that orbital filled, since r²SCAN would spread it out, and moves with the valence-band top from r²SCAN to HSE06. It isn't known whether the defect can turn positive, since no starting structure put a second hole into the first one's distortion.", "At a charge of −1, it has 6 O at 1.90 to 1.95 Å, where Ge had 6 O at 1.90 to 1.93 Å. At a charge of 0 the defect has the localised hole. It is shared by two O, which close from 2.63 to 2.36 Å and hold 45% of its orbital each.", "These energies put the crystal 12 meV per atom above its competing phases of other formulas, which is within the functional's error, so it is taken as level with them, which narrows the chemical potentials' range or fixes them.", "At a charge of 0 the defect can capture an electron from the conduction-band bottom, which frees 3.50 eV. The atoms then move, by 2.1 amu^½ Å in mass-weighted distance, and give 1.36 eV to phonons, so the emission peaks at 2.14 eV. Of that relaxation, 0.40 eV is the correction for the cell's size, mostly for the ions' polarisation beyond it. The motion and its forces are only those within the cell. By the forces that set off that motion, the phonons' mean energy is 63 meV, and so the Huang–Rhys factor is 22. That makes the band 0.69 eV wide at half its height in the cold, and 0.75 eV at 300 K. The two states' parabolas cross 0.84 eV up, which is the classical barrier to capture without light. Any error in HSE06's gap passes into these energies. Stiff modes rule the phonons' mean energy, so the Huang–Rhys factor is a lower bound. In our tests in GaN, this method's emission peaks were 0.15 to 0.9 eV too low.", "By this method a hole also traps itself in the perfect crystal, by 0.71 eV, so no more than the rest of its depth binds it to the defect.", "O₂ is taken as no richer than at 1000 K and 1 bar, and all else is at 0 K. With the Fermi level less than 1.93 eV below the conduction-band bottom its energy is below zero, so it would form until it had pushed the Fermi level back.", "Only the nearest neighbours are listed, so longer bonds may be left out. HSE06 often makes so wide a gap too narrow, by a few tenths of an eV or, in the widest, by over 2 eV, so levels may lie further from one edge or both than is given, and one just inside the true gap may be missed. The edges' error also passes into the formation energies of charged states, and of those with a shallow or localised carrier.", "With two or more holes, this defect may have a lower structure than the search found, since two O atoms can then bond, and not every pair was tried. So the values that this is likeliest to change aren't given, and the others are for the structures that were found."]}, "run_times": {"this_property": ["Our DFT code, r²SCAN single point (11 atoms, 84 k-points): 10 s on 4 vCPUs (Intel Xeon).", "Our DFT code, HSE06 single point with band energies (11 atoms, 45 k-points, bands at 3 k-points): 18 s on 16 vCPUs (AMD EPYC).", "Our DFT code, r²SCAN single point with band energies (11 atoms, 180 k-points, bands at 4 k-points): 20 s on 4 vCPUs (Intel Xeon).", "Our DFT code, r²SCAN DFPT Γ-point phonons, permittivity and Born charges with their ground state (11 atoms, 84 k-points, further k-points of its own for the field's response): 32 s on 16 vCPUs (Intel Xeon).", "pydefect, finite-size charge corrections, 20 runs: 2 to 5 s each on 4 vCPUs, summing to 60 s.", "Our DFT code, r²SCAN single point, 5 runs (88 atoms, 1 k-point): from 58 s to 4.3 min (both of those: charged cell) on 4 vCPUs (Intel Xeon), summing to 13 min.", "Our DFT code, r²SCAN single point with band energies (11 atoms, 180 k-points, bands at 18 k-points): 25 s on 4 vCPUs (Intel Xeon).", "Its runs, timed or not, include those on the perfect crystal, and any on an element, but not those behind its hull of competing phases."]}}